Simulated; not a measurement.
{"formula": "Cs2MgI3Br", "space_group": "Immm", "property": "effective masses", "method": {"name": "r²SCAN+rVV10 without spin–orbit coupling or phonons, as the bare bands' conductivity masses, averaged over each edge's carriers at 300 K", "program": "The DFT code and BoltzTraP2 26.3.1", "known_error": "We have no test on bands as narrow as its holes', whose masses depend strongly on the functional, and whose real carriers often hop as small polarons, while in our tests the electrons' masses of 12 semiconductors were 8% off HSE06's."}, "notes": ["A carrier's mass is the harmonic mean over directions.", "The distance to the next band is the least at one k-point, among the states within 0.1 eV of the edge.", "Spin–orbit coupling on its heavy atoms can change the masses markedly.", "Coordinates of k are in the reciprocal axes of the conventional cell.", "The remaining notes are on the crystal's structure and ground state.", "The gap of a halide in r²SCAN+rVV10 is typically 25 to 35% too narrow, by our tests.", "With spin–orbit coupling a gap in r²SCAN+rVV10 is usually too narrow, so it needn't be nearer the real one than the gap without."], "structure": {"cell": {"a": 5.401, "b": 5.791, "c": 18.826}, "sites": [["Cs", "4i", 0, 0, 0.3588], ["Mg", "2a", 0, 0, 0], ["I", "2d", 0.5, 0, 0.5], ["I", "4i", 0, 0, 0.1563], ["Br", "2b", 0, 0.5, 0.5]], "relaxed_in": "r²SCAN+rVV10", "starting_structure": "a calculated one from the Alexandria database"}, "values": {"electron_mass_mₑ": 0.48, "electron_masses_by_direction_mₑ": {"along b": 0.35, "along a": 0.41, "along c": 1.0}, "electron_density_of_states_mass_mₑ": 0.49, "effective_density_of_conduction_states_at_300_K_per_cm3": 8.5e+18, "conduction_bottom_at": "Γ", "distance_to_the_next_conduction_band_eV": 1.29, "hole_mass_mₑ": 4.8, "hole_masses_by_direction_mₑ": {"along b": 2.8, "along c": 5.5, "along a": 12}, "hole_density_of_states_mass_mₑ": 8.0, "effective_density_of_valence_states_at_300_K_per_cm3": 5.6e+20, "valence_top_at": "near k = (0, 0.4, 1)", "distance_to_the_next_valence_band_eV": 0.01}, "ground_state": {"method": "r²SCAN+rVV10", "program": "dft", "energy_above_hull_meV_per_atom": 21, "magnetic_order": "none"}, "run_times": {"this_property": ["r²SCAN+rVV10 single point with band energies, 3 runs (7 atoms, 36 k-points): from 9 s (bands at 1 k-point) to 21 s (bands at 48 k-points) on 4 vCPUs (Intel Xeon), summing to 50 s.", "r²SCAN+rVV10 single point with band energies, 4 runs (7 atoms, 36 k-points): from 11 s (bands at 256 k-points) to 20 s (bands at 320 k-points) on 16 vCPUs (Intel Xeon), summing to 62 s.", "BoltzTraP2, band interpolation and Boltzmann transport (7 atoms, 5 bands, 584 irreducible k-points): 20 s on 4 vCPUs (AMD EPYC).", "Together these used 21 vCPU-minutes."]}}